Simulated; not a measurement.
{"formula": "Pd5Se8", "space_group": "F-43m", "property": "phonon spectrum", "method": {"name": "harmonic phonons by finite displacements in r²SCAN", "program": "The DFT code for the forces and phonopy 4.13 for the interpolation, with our own scripts for the force constants and sums", "known_error": "In our tests on crystals that r²SCAN makes metals without moments, the entropy at 298 K was typically 2% from the measured one and at worst 13% too low (13 crystals), the highest optical frequency at Γ, without any longitudinal shift, typically 4% and at worst 14% (14), and the zone's boundary wasn't tested."}, "notes": ["The force constants are from frozen waves at 3 distinct wavevectors, on a superlattice that is at least 14 Å across.", "The electrons are smeared by 0.15 eV, which weakens any anomaly that comes from the Fermi surface.", "The sums over the modes are given whether or not the crystal survives to each temperature, and leave out anharmonicity, thermal expansion and the electrons' part.", "The k-points can move a metal's low modes far: in our tests a denser mesh raised one by half in one metal, and made a large imaginary one real in another.", "An instability that the Fermi surface causes between the calculated wavevectors could be missed, as could a weak one to a uniform strain.", "The Debye temperature is that of a Debye spectrum with the same mean frequency, and can lie far from the usual one, which rests on the sound waves.", "The dispersion's lines are in the reciprocal axes of the conventional cell, and run from Γ up to the wave that doubles the primitive cell. A point with * is interpolated, which is least sure for the lowest branches, and can make a real mode imaginary."], "values": {"has_imaginary_modes": false, "highest_frequency_cm-1": 245, "optical_frequencies_at_gamma_cm-1": [81, 81, 81, 86, 86, 86, 116, 116, 116, 131, 131, 144, 144, 144, 148, 148, 164, 169, 169, 169, 187, 187, 187, 215, 215, 217, 223, 223, 223, 228, 228, 228, 233, 239, 239, 239], "frequencies_at_zone_boundary_cm-1": {"L": [33, 33, 63, 63, 73, 75, 93, 93, 97, 109, 109, 110, 130, 130, 146, 146, 146, 153, 160, 160, 169, 169, 172, 185, 185, 189, 211, 211, 213, 216, 220, 220, 224, 226, 226, 232, 232, 234, 245], "X": [49, 49, 55, 55, 71, 92, 92, 92, 94, 97, 100, 113, 113, 135, 136, 151, 158, 158, 159, 168, 168, 171, 180, 187, 187, 189, 206, 212, 212, 212, 213, 216, 220, 222, 222, 229, 232, 233, 233]}, "dispersion_cm-1": {"(ζ, 0, 0)": {"ζ = 0": [0, 0, 0, 81, 81, 81, 86, 86, 86, 116, 116, 116, 131, 131, 144, 144, 144, 148, 148, 164, 169, 169, 169, 187, 187, 187, 215, 215, 217, 223, 223, 223, 228, 228, 228, 233, 239, 239, 239], "ζ = 1/2*": [28, 28, 48, 73, 73, 86, 87, 90, 90, 106, 114, 114, 117, 134, 149, 150, 150, 153, 154, 157, 168, 168, 175, 186, 186, 189, 211, 214, 215, 220, 220, 220, 226, 226, 226, 229, 236, 236, 239], "ζ = 1": [49, 49, 55, 55, 71, 92, 92, 92, 94, 97, 100, 113, 113, 135, 136, 151, 158, 158, 159, 168, 168, 171, 180, 187, 187, 189, 206, 212, 212, 212, 213, 216, 220, 222, 222, 229, 232, 233, 233]}, "(ζ, ζ, 0)": {"ζ = 0": [0, 0, 0, 81, 81, 81, 86, 86, 86, 116, 116, 116, 131, 131, 144, 144, 144, 148, 148, 164, 169, 169, 169, 187, 187, 187, 215, 215, 217, 223, 223, 223, 228, 228, 228, 233, 239, 239, 239], "ζ = 1/2*": [29, 41, 62, 64, 79, 80, 85, 89, 96, 103, 105, 120, 122, 132, 144, 147, 152, 153, 160, 161, 168, 169, 172, 186, 186, 190, 210, 212, 212, 216, 221, 221, 224, 225, 228, 230, 230, 234, 242], "ζ = 1": [49, 49, 55, 55, 71, 92, 92, 92, 94, 97, 100, 113, 113, 135, 136, 151, 158, 158, 159, 168, 168, 171, 180, 187, 187, 189, 206, 212, 212, 212, 213, 216, 220, 222, 222, 229, 232, 233, 233]}, "(ζ, ζ, ζ)": {"ζ = 0": [0, 0, 0, 81, 81, 81, 86, 86, 86, 116, 116, 116, 131, 131, 144, 144, 144, 148, 148, 164, 169, 169, 169, 187, 187, 187, 215, 215, 217, 223, 223, 223, 228, 228, 228, 233, 239, 239, 239], "ζ = 1/4*": [18, 18, 50, 75, 75, 77, 90, 90, 91, 110, 110, 112, 130, 130, 146, 146, 148, 154, 154, 156, 169, 169, 172, 186, 186, 188, 214, 214, 215, 219, 222, 222, 227, 227, 227, 232, 235, 235, 243], "ζ = 1/2": [33, 33, 63, 63, 73, 75, 93, 93, 97, 109, 109, 110, 130, 130, 146, 146, 146, 153, 160, 160, 169, 169, 172, 185, 185, 189, 211, 211, 213, 216, 220, 220, 224, 226, 226, 232, 232, 234, 245]}}, "density_of_states": {"bin_width_cm-1": 20, "percent_of_modes": [0, 3, 4, 6, 10, 8, 5, 12, 11, 8, 13, 19, 2]}, "mean_frequency_cm-1": 156, "mean_frequency_by_element_cm-1": {"Pd": 159, "Se": 154}, "debye_temperature_of_the_mean_frequency_K": 300, "widest_gap_cm-1": 15, "branch_groups": [{"branches": 26, "range_cm-1": [0, 191], "kinetic_energy_percent": {"Se": 70, "Pd": 30}}, {"branches": 13, "range_cm-1": [206, 245], "kinetic_energy_percent": {"Pd": 56, "Se": 44}}], "zero_point_energy_meV_per_atom": 29.1, "vibrational_free_energy_meV_per_atom": {"50 K": 28, "100 K": 24, "200 K": 4, "298 K": -28, "600 K": -168, "1000 K": -413}, "vibrational_entropy_J_per_K_mol_atoms": {"50 K": 4.1, "100 K": 12.5, "200 K": 26.1, "298 K": 35.3, "600 K": 52.3, "1000 K": 64.9}, "isochoric_heat_capacity_J_per_K_mol_atoms": {"50 K": 7.6, "100 K": 16.4, "200 K": 22.2, "298 K": 23.6, "600 K": 24.6, "1000 K": 24.8}, "isochoric_specific_heat_at_298_K_J_per_g_K": 0.264, "mean_on_site_force_constant_N_per_m": {"Pd": 188, "Se": 125}, "rms_displacement_along_one_axis_at_298_K_Å": {"Pd": 0.101, "Se": 0.107}, "rms_displacement_along_one_axis_at_0_K_Å": {"Pd": 0.037, "Se": 0.042}}, "structure": {"cell": {"a": 10.49}, "sites": [["Pd", "4a", 0, 0, 0], ["Pd", "16e", 0.3768, 0.3768, 0.3768], ["Se", "16e", 0.1359, 0.1359, 0.1359], ["Se", "16e", 0.6158, 0.6158, 0.6158]], "relaxed_in": "r²SCAN", "starting_structure": "a calculated one from the Alexandria database"}, "ground_state": {"method": "r²SCAN", "program": "dft", "energy_above_hull_meV_per_atom": 45, "magnetic_order": "none"}, "notes_on_the_results": {"notes": ["The zone's boundary is listed only where a wave doubles the cell. The softest mode there has 56% of its kinetic energy on Se and 44% on Pd, and moves the atoms mostly across the wavevector."]}, "run_times": {"this_property": ["r²SCAN single point (13 atoms, 8×8×8 k-mesh): 26 s on 4 vCPUs (AMD EPYC).", "r²SCAN single point, 23 runs: from 43 s (13 atoms, 8×8×8 k-mesh) to 5.0 min (26 atoms, 256 k-points) on 16 vCPUs, summing to 63 min.", "phonopy, phonon spectrum and thermal properties from given force constants (13 atoms): 1 s on 4 vCPUs (AMD EPYC).", "phonopy, phonon density of states from given force constants (13 atoms): 2 s on 4 vCPUs (AMD EPYC).", "phonopy, phonon dispersion from given force constants (13 atoms): 1 s on 4 vCPUs (AMD EPYC).", "Together these used 17 vCPU-hours."]}}